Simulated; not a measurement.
{"formula": "RbTiO(PO4)", "space_group": "Pna2_1", "property": "the elastic constants, and the bulk, shear and Young's moduli", "method": {"name": "small strains, starting from the crystal as relaxed in PBEsol", "program": "our DFT code", "run_in": "PBEsol", "as_run": ["Our DFT code strained the relaxed crystal, in PBEsol."], "in_general": "The cell is strained slightly along each independent direction, its atoms are relaxed, and the elastic constants are read from the stresses, in the ground state's own method and magnetic order. The moduli are Hill's means for a dense polycrystal at 0 K. They say how a perfect crystal gives at first, and nothing of when it yields or breaks. Our DFT code, VASP or ABINIT gives the forces and stresses, and our own scripts fit the constants to them. Outside our DFT code they also relax the atoms, and they correct VASP's stress for its cutoff."}, "notes": ["Our DFT code strained the relaxed crystal, in PBEsol."], "structure": {"cell": {"a": 12.958, "b": 6.505, "c": 10.568}, "sites": [["Rb", "4a", 0.1069, 0.1916, 0], ["Rb", "4a", 0.1195, 0.7814, 0.2504], ["Ti", "4a", 0.1285, 0.4988, 0.5644], ["Ti", "4a", 0.2463, 0.7621, 0.8139], ["P", "4a", 0.0007, 0.3364, 0.3092], ["P", "4a", 0.18, 0.003, 0.5571], ["O", "4a", 0.0141, 0.4834, 0.4216], ["O", "4a", 0.0133, 0.5363, 0.6858], ["O", "4a", 0.0954, 0.8031, 0.831], ["O", "4a", 0.0984, 0.2023, 0.2888], ["O", "4a", 0.113, 0.1939, 0.5853], ["O", "4a", 0.1131, 0.8126, 0.5274], ["O", "4a", 0.2207, 0.4588, 0.4279], ["O", "4a", 0.2226, 0.5524, 0.6806], ["O", "4a", 0.2485, 0.4603, 0.1717], ["O", "4a", 0.2484, 0.5423, 0.9411]], "relaxed_in": "PBEsol", "starting_structure": "a measured one from the Crystallography Open Database"}, "values": {"bulk_modulus_in_GPa": 85, "shear_modulus_in_GPa": 53, "Young's_modulus_in_GPa": 131}, "notes_on_the_results": {"notes": ["Elastic constants in GPa (atoms relaxed under strains of about 1%, x along a and y in the plane of a and b): C₁₁ = 159, C₁₂ = 41.3, C₁₃ = 47.0, C₂₂ = 156, C₂₃ = 54.4, C₃₃ = 165, C₄₄ = 54.8, C₅₅ = 53.1, C₆₆ = 44.5.", "A polycrystal, by Hill's mean: bulk modulus 84.9 GPa, shear modulus 52.7 GPa, Young's modulus 131 GPa, Poisson's ratio 0.24."]}, "run_times": {"this_calculation": ["Our DFT code, PBEsol relaxation in a fixed cell for the elastic constants, 7 runs (64 atoms, 24 k-points): from 39 s (5 steps) to 2.5 min (7 steps) on 16 vCPUs, summing to 12 min."]}}